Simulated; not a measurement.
{"formula": "Nd10S19", "space_group": "P4_2/n", "property": "point defect", "of": {"defect": "S vacancy", "site": ["S", "8g", 0.0779, 0.612, 0.7501]}, "method": {"name": "r²SCAN supercell at one k-point, searched from several starting structures in PBEsol, corrected for its size, and set against HSE06's band edges", "program": "VASP 6.6.1, with our DFT code for the band edges and the permittivity, and pydefect 0.10.1 for the correction", "known_error": "Seven anion vacancies' levels were 0.6 eV from measured ones on average; formation energies were 0.5 eV off for Schottky and Frenkel pairs, nearly all in halides, and a like calculation of neutral oxygen vacancies was 0.8 eV off."}, "notes": ["Aligned by the mean electrostatic potential, HSE06's valence-band top lies 0.39 eV below r²SCAN's, and its conduction-band bottom 0.06 eV above r²SCAN's, whose gap is 0.75 eV with the supercell's settings. The 4f electrons of Nd are held in the core, so any band edge, level or trapping that they would bring is left out. Unless it is said below, a deep level stays put while those edges move, so its depth changes by that edge's shift.", "The remaining notes are on the crystal's structure and ground state.", "Nd is calculated as trivalent, with its 4f electrons held in the core, so their moment and levels are left out. Its PAW file is pslibrary's, regenerated with an added f projector that was set by agreement with VASP."], "caution": "Some of these results are doubtful; see the notes after them.", "values": {"host_band_gap_eV": 1.19, "stable_charges": [0], "further_charges_may_be_stable": true, "transition_levels": [], "formation_energy_with_fermi_level_at_valence_band_top_eV": {"0": 0.74}, "formation_energy_with_fermi_level_in_mid_gap_eV": 0.74, "growth_for_these_energies": {"favours_the_defect": "most", "chemical_potentials_from_elements_at_0_K_eV": {"S": -0.25}, "in_equilibrium_with": ["solid Nd₂S₃ from the Materials Project"]}, "opposite_growth": {"chemical_potentials_from_elements_at_0_K_eV": {"S": -0.06}, "in_equilibrium_with": ["solid NdS₂ from the Materials Project"], "adds_to_formation_energy_eV": 0.19}}, "structure": {"origin_choice": 2, "cell": {"a": 8.967, "c": 16.221}, "sites": [["Nd", "4e", 0.75, 0.25, 0.1142], ["Nd", "8g", 0.0408, 0.1517, 0.3774], ["Nd", "8g", 0.0557, 0.1455, 0.8973], ["S", "2a", 0.25, 0.25, 0.25], ["S", "4e", 0.75, 0.25, 0.4342], ["S", "8g", 0.0298, 0.6978, 0.2509], ["S", "8g", 0.049, 0.1517, 0.0737], ["S", "8g", 0.0532, 0.1482, 0.5619], ["S", "8g", 0.0779, 0.612, 0.7501]], "relaxed_in": "r²SCAN", "starting_structure": "a calculated one from the Materials Project"}, "ground_state": {"method": "r²SCAN", "program": "our DFT code", "energy_above_hull_meV_per_atom": 0, "magnetic_order_without_4f_moments": "none"}, "notes_on_the_results": {"notes": ["Charges from +2 to −2 were calculated, in a supercell of 116 atoms whose images lie 12.7 Å apart. There, at one mean-value k-point, away from Γ, VASP relaxed nine defect structures with PBEsol, and then, with r²SCAN, the best at each charge that the defect held. A relaxation stops, often at its first step in the second functional, once it is predicted to gain under 4 meV more in the first or 8 meV in the second, and that gain is counted. One that runs out of steps may have up to 50 meV left. The size correction (after Kumagai and Oba) uses a static permittivity of 15.8 to 18.9 by axis. Of three sites it is on the one that is lowest at a charge of 0, by 1.23 and 2.22 eV in PBEsol. Its other charges were started only there, and on another site its levels may differ. Of the six sites that S has, only three were calculated.", "The defect seems to be neutral at every Fermi level, with no level in the gap.", "At a charge of 0, its nearest S (at first 2.14 Å away) moves about 0.2 Å inwards.", "A separate search, for the crystal's doping limits, found this defect lower, with a formation energy at the valence-band top of 0.47 eV at a charge of +2, though perhaps on another site. So a stable charge or a level may be missing or wrong here.", "The remaining notes are on the crystal's structure and ground state.", "At its size, the gap in r²SCAN is typically 20 to 40% too narrow, by our tests, and can be under half the real one."]}, "run_times": {"this_property": ["Our DFT code, r²SCAN single point (58 atoms, 8 k-points): 35 s on 4 vCPUs (AMD EPYC).", "Our DFT code, HSE06 single point (58 atoms, 4 k-points): 3.5 min on 32 vCPUs (AMD EPYC).", "Our DFT code, r²SCAN single point with band energies (58 atoms, 18 k-points, bands at 4 k-points): 19 s on 16 vCPUs (AMD EPYC).", "Our DFT code, r²SCAN DFPT Γ-point phonons, permittivity and Born charges with their ground state (58 atoms, 36 k-points, 144-point k-mesh for the field's response in a reduced basis): 18 min on one H100 GPU.", "pydefect, finite-size charge corrections, 6 runs: 2 to 4 s each on 4 vCPUs (AMD EPYC), summing to 18 s.", "Its runs, timed or not, include those on the perfect crystal, and any on an element, but not those behind its hull of competing phases."]}}